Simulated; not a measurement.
{"formula": "PbTiO3", "space_group": "P4mm", "property": "an insulator's band gap by Slater's half-occupation idea, a semilocal stand-in for GW", "method": {"name": "the DFT-1/2 method, starting from the crystal as relaxed in r²SCAN", "program": "VASP 6.6.1; Quantum ESPRESSO 7.5 for the free atoms' tabulated potentials", "run_in": "PBEsol-1/2", "in_general": "Ferreira, Marques and Teles's method (2008) adds to PBEsol the change in an atom's potential on losing half an electron, cut off to give the widest gap. It is self-consistent, without spin–orbit coupling. Quantum ESPRESSO's atomic code gives that change in the potential, and VASP the levels. Our own scripts trim the change, add it to the PAW data, choose the shells and radii, and find the band edges.", "caveats": ["Its base functional and its rule for d shells were kept here partly because the alternatives overshot measured gaps further, and this crystal may have been among those compared."]}, "values": {"band_gap_in_PBEsol-1/2_in_eV": 3.38, "excess_of_the_least_direct_gap_over_the_band_gap_in_PBEsol-1/2_in_eV": 0.71}, "structure": {"cell": {"a": 3.842, "c": 4.486}, "sites": [["Pb", "1a", 0, 0, 0], ["Ti", "1b", 0.5, 0.5, 0.4515], ["O", "1b", 0.5, 0.5, 0.8397], ["O", "2c", 0.5, 0, 0.3486]], "relaxed_in": "r²SCAN", "starting_structure": "a measured one from the Crystallography Open Database"}, "notes_on_the_results": {"notes": ["Band gap in PBEsol-1/2, by VASP, on the structure that r²SCAN gave: 3.38 eV, indirect, from X to Z. The least direct gap is 4.09 eV, at X.", "In plain PBEsol, the valence top's projection on the atoms' orbitals is 67% O p and 29% Pb s. Half an electron was taken from each of O 2p and Pb 6s.", "The radii were scanned on a coarser k-mesh, where plain PBEsol gives a gap of 1.79 eV. With O 2p's potential cut off at 1.15, 1.34 and 1.57 Å, the gap is 3.26, 3.38 and 3.23 eV, against 2.11 without it, so 1.33 Å was taken, at the peak of a curve through those. With Pb 6s's potential cut off at 2.36 and 2.76 Å, the gap is 3.29 and 3.38 eV, against 2.54 without it, so 2.76 Å was taken, though that is the largest radius that was tried.", "With the correction, the projection is 64% O p and 33% Pb s at the valence top, and 98% Ti d at the conduction bottom.", "Band gap in r²SCAN itself, by our DFT code in the ground state: 2.15 eV, indirect, from X to Z."]}, "run_times": {"this_calculation": ["VASP, PBEsol-1/2 ground state and band-edge search, with the coarser runs that choose the correction (5 atoms, 150 k-points): 2.2 min on 16 vCPUs (Intel Xeon)."]}}